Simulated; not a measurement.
{"material": "β-Ga₂O₃/β-Al₀.₇₅In₀.₅Ga₀.₇₅O₃ on β-Ga₂O₃(−201)", "family": "junctions of β-Ga₂O₃'s alloys", "design": {"substrate": "beta-Ga2O3", "face": "-201", "first": "beta-Ga2O3", "second": "beta-Al0.75In0.5Ga0.75O3"}, "junction": "β-Ga₂O₃/β-Al₀.₇₅In₀.₅Ga₀.₇₅O₃ on β-Ga₂O₃(−201)", "structure": "β-gallia", "substrate": "β-Ga₂O₃", "face": "(−201)", "method": {"program": "dft", "version": "0.2.0 for most permittivities and relaxations of superlattices", "settings": "PAW at 520 eV. Each layer is relaxed in r²SCAN as a strained bulk crystal. Its band edges are those of a dielectric-dependent hybrid, which is PBE0 with its share of exact exchange set once to the inverse of the layer's electronic permittivity in r²SCAN. r²SCAN adds the shifts from a finer k-mesh and from spin–orbit coupling. The potentials at the atoms of an r²SCAN superlattice line up the two layers, whose middles are held while the interfaces relax, and the barriers are the mean of its two interfaces'."}, "check_against_measurements": {"summary": "The barrier for electrons was compared with 10 measured junctions of β-(Al,Ga)₂O₃ on β-Ga₂O₃ (Bhuiyan et al., 2020, 2021 and 2023; Wakabayashi et al., 2018), each a valence offset from photoemission plus measured gaps, with up to 52% Al, which was rounded to eighths. Its mean error was 0.07 eV in a value and 0.12 eV in a change between two junctions, but nine of the ten come from one laboratory and are uncertain by 0.15 to 0.2 eV, and four are on (100), which isn't offered here since its calculated value depends by up to 0.2 eV on where the alloy's cell is cut. The barrier for holes, on which the type of alignment rests, failed its check, and the face's effect, alloys with In or more Al, other substrates and the gaps are unchecked.", "properties": {"barrier for electrons": {"bar": "met", "least_change_taken_as_resolved": "0.2 eV"}}, "failed": {"barrier for holes": "an error in a change of 0.133 eV, against a bar of 0.06 and 0.125 for predicting no change"}}, "warnings": "An alloy is one small ordered cell, the interfaces are undoped, and the atoms don't vibrate. Whether a layer could be grown, or would relax its strain, separate or take another structure, is untested.", "definitions": "The barrier for electrons is the second layer's conduction edge less the first's, and that for holes is the first's valence edge less the second's. Of the four methods, the last is the result, and the only one that the check against measurements speaks of. The substrate only sets the lattice in the plane. Strain is positive under tension, against a lattice that in an alloy is interpolated linearly between calculated ones.", "barriers_from_the_first_layer_into_the_second_eV": {"r²SCAN": {"electrons": 0.2, "holes": -0.401}, "HSE06": {"electrons": 0.122, "holes": -0.388}, "dielectric-dependent hybrid": {"electrons": 0.18, "holes": -0.262}, "that hybrid with spin–orbit coupling": {"electrons": 0.18, "holes": -0.261}}, "calculated_alignment": "staggered (type II)", "layers": [{"material": "β-Ga₂O₃", "is_an_ordered_model_of_an_alloy": false, "strains_along_the_cell_vectors_in_the_plane_percent": [0.0, 0.0], "principal_strains_in_the_plane_percent": [0.0, 0.0], "strain_along_the_growth_percent": -0.01, "mean_bonds_A": {"Ga–O": 1.998, "Ga–O in tetrahedra": 1.844}, "electronic_permittivity_r2scan": 3.77, "share_of_exact_exchange": 0.265, "orbitals_of_the_edges_r2scan": {"valence": {"O 2p": 0.986, "Ga 4p": 0.005, "Ga 3d": 0.007}, "conduction": {"O 2s": 0.318, "O 2p": 0.009, "Ga 4s": 0.66, "Ga 4p": 0.012}}, "gap_eV": {"r²SCAN": 3.023, "HSE06": 4.173, "dielectric-dependent hybrid": 5.05, "that hybrid with spin–orbit coupling": 5.05}, "structure_before_relaxing_A": {"symbols": ["O", "O", "O", "O", "O", "O", "O", "O", "O", "O", "O", "O", "Ga", "Ga", "Ga", "Ga", "Ga", "Ga", "Ga", "Ga"], "cell": [[14.736743, 0.0, 0.0], [0.0, 3.039, 0.0], [3.426622, 0.0, 4.690708]], "positions": [[3.293034, 0.0, 1.017884], [10.661405, 1.5195, 1.017884], [13.059038, 0.0, 1.031956], [5.690666, 1.5195, 1.031956], [8.21748, 0.0, 1.243038], [15.585851, 1.5195, 1.243038], [9.945886, 0.0, 3.44767], [2.577514, 1.5195, 3.44767], [5.104328, 0.0, 3.658752], [12.4727, 1.5195, 3.658752], [14.870332, 0.0, 3.672824], [7.50196, 1.5195, 3.672824], [5.031053, 0.0, 0.028144], [12.399424, 1.5195, 0.028144], [13.132313, 0.0, 4.662564], [5.763942, 1.5195, 4.662564], [14.729686, 0.0, 1.805923], [7.361314, 1.5195, 1.805923], [3.43368, 0.0, 2.884785], [10.802051, 1.5195, 2.884785]]}, "structure_after_relaxing_A": {"symbols": ["O", "O", "O", "O", "O", "O", "O", "O", "O", "O", "O", "O", "Ga", "Ga", "Ga", "Ga", "Ga", "Ga", "Ga", "Ga"], "cell": [[14.736743, 0.0, 0.0], [0.0, 3.039, 0.0], [3.426225, 0.0, 4.690446]], "positions": [[3.297421, 0.0, 1.017088], [10.665793, 1.5195, 1.017088], [13.067988, 0.0, 1.028597], [5.699616, 1.5195, 1.028597], [8.21696, 0.0, 1.236685], [15.585331, 1.5195, 1.236685], [9.946008, 0.0, 3.453761], [2.577637, 1.5195, 3.453761], [5.09498, 0.0, 3.661849], [12.463352, 1.5195, 3.661849], [14.865547, 0.0, 3.673358], [7.497175, 1.5195, 3.673358], [5.039426, 0.0, 0.014017], [12.407798, 1.5195, 0.014017], [13.123541, 0.0, 4.676429], [5.75517, 1.5195, 4.676429], [14.726074, 0.0, 1.811683], [7.357702, 1.5195, 1.811683], [3.436894, 0.0, 2.878763], [10.805266, 1.5195, 2.878763]]}}, {"material": "β-Al₀.₇₅In₀.₅Ga₀.₇₅O₃", "is_an_ordered_model_of_an_alloy": true, "strains_along_the_cell_vectors_in_the_plane_percent": [-2.07, -1.46], "principal_strains_in_the_plane_percent": [-2.07, -1.46], "strain_along_the_growth_percent": 1.88, "mean_bonds_A": {"In–O": 2.128, "Al–O": 1.963, "Al–O in tetrahedra": 1.797, "Ga–O in tetrahedra": 1.835}, "electronic_permittivity_r2scan": 3.53, "share_of_exact_exchange": 0.283, "orbitals_of_the_edges_r2scan": {"valence": {"O 2p": 0.971, "Al 3p": 0.011}, "conduction": {"O 2s": 0.271, "O 2p": 0.115, "In 5s": 0.23, "In 5p": 0.02, "Al 3s": 0.089, "Al 3p": 0.005, "Ga 4s": 0.263, "Ga 4p": 0.007}}, "gap_eV": {"r²SCAN": 2.822, "HSE06": 3.907, "dielectric-dependent hybrid": 4.968, "that hybrid with spin–orbit coupling": 4.969}, "structure_before_relaxing_A": {"symbols": ["O", "O", "O", "O", "O", "O", "O", "O", "O", "O", "O", "O", "In", "Al", "In", "Al", "Al", "Ga", "Ga", "Ga"], "cell": [[14.736743, 0.0, 0.0], [0.0, 3.039, 0.0], [3.493066, 0.0, 4.76209]], "positions": [[3.307452, 0.0, 1.033373], [10.675824, 1.5195, 1.033373], [13.073655, 0.0, 1.04766], [5.705284, 1.5195, 1.04766], [8.235087, 0.0, 1.261954], [15.603459, 1.5195, 1.261954], [9.994722, 0.0, 3.500136], [2.626351, 1.5195, 3.500136], [5.156154, 0.0, 3.71443], [12.524526, 1.5195, 3.71443], [14.922358, 0.0, 3.728716], [7.553986, 1.5195, 3.728716], [5.031451, 0.0, 0.028573], [12.399823, 1.5195, 0.028573], [13.198358, 0.0, 4.733517], [5.829987, 1.5195, 4.733517], [14.755267, 0.0, 1.833405], [7.386895, 1.5195, 1.833405], [3.474543, 0.0, 2.928685], [10.842914, 1.5195, 2.928685]]}, "structure_after_relaxing_A": {"symbols": ["O", "O", "O", "O", "O", "O", "O", "O", "O", "O", "O", "O", "In", "Al", "In", "Al", "Al", "Ga", "Ga", "Ga"], "cell": [[14.736743, 0.0, 0.0], [0.0, 3.039, 0.0], [3.438924, 0.0, 4.799761]], "positions": [[3.089335, 0.0, 1.100746], [10.900705, 1.5195, 0.989196], [13.217814, 0.0, 0.923237], [5.623313, 1.5195, 1.286931], [8.135733, 0.0, 1.349342], [15.516596, 1.5195, 1.304509], [10.026063, 0.0, 3.420957], [2.610803, 1.5195, 3.532904], [5.0115, -0.0, 3.914418], [12.531622, 1.5195, 3.52075], [15.066749, -0.0, 3.648395], [7.290497, 1.5195, 3.801365], [4.980362, 0.0, 0.026144], [12.569222, 1.5195, -0.038814], [13.206, 0.0, 4.752281], [5.606332, 1.5195, 4.8824], [14.766999, -0.0, 1.838997], [7.291185, 1.5195, 1.963509], [3.436348, -0.0, 2.952761], [10.879495, 1.5195, 2.827583]]}}], "superlattice": {"thicknesses_A": {"β-Al₀.₇₅In₀.₅Ga₀.₇₅O₃": 14.4, "β-Ga₂O₃": 14.1}, "atoms_held": [1, 4, 7, 10, 13, 16, 19, 22, 25, 28, 31, 34, 37, 40, 43, 46, 49, 52, 55, 58, 61, 64, 67, 70, 73, 76, 79, 82, 85, 88, 91, 94, 97, 100, 103, 106, 109, 112, 115, 118], "structure_before_relaxing_A": {"symbols": ["O", "O", "O", "O", "O", "O", "O", "O", "O", "O", "O", "O", "O", "O", "O", "O", "O", "O", "O", "O", "O", "O", "O", "O", "O", "O", "O", "O", "O", "O", "O", "O", "O", "O", "O", "O", "In", "In", "In", "Al", "Al", "Al", "In", "In", "In", "Al", "Al", "Al", "Al", "Al", "Al", "Ga", "Ga", "Ga", "Ga", "Ga", "Ga", "Ga", "Ga", "Ga", "O", "O", "O", "O", "O", "O", "O", "O", "O", "O", "O", "O", "O", "O", "O", "O", "O", "O", "O", "O", "O", "O", "O", "O", "O", "O", "O", "O", "O", "O", "O", "O", "O", "O", "O", "O", "Ga", "Ga", "Ga", "Ga", "Ga", "Ga", "Ga", "Ga", "Ga", "Ga", "Ga", "Ga", "Ga", "Ga", "Ga", "Ga", "Ga", "Ga", "Ga", "Ga", "Ga", "Ga", "Ga", "Ga"], "cell": [[14.736743, 0.0, 0.0], [0.0, 3.039, 0.0], [5.858704, 0.0, 28.470621]], "positions": [[3.089335, 0.0, 1.100746], [6.528259, 0.0, 5.900507], [9.967183, 0.0, 10.700268], [10.900705, 1.5195, 0.989196], [14.339629, 1.5195, 5.788957], [3.04181, 1.5195, 10.588718], [13.217814, 0.0, 0.923237], [1.919995, 0.0, 5.722998], [5.358919, 0.0, 10.522759], [5.623313, 1.5195, 1.286931], [9.062237, 1.5195, 6.086692], [12.501161, 1.5195, 10.886453], [8.135733, 0.0, 1.349342], [11.574657, 0.0, 6.149103], [15.013581, 0.0, 10.948864], [0.779853, 1.5195, 1.304509], [4.218777, 1.5195, 6.10427], [7.657701, 1.5195, 10.904031], [10.026063, 0.0, 3.420957], [13.464987, 0.0, 8.220718], [16.903911, 0.0, 13.020479], [2.610803, 1.5195, 3.532904], [6.049727, 1.5195, 8.332665], [9.488651, 1.5195, 13.132426], [5.0115, 0.0, 3.914418], [8.450424, 0.0, 8.714179], [11.889348, 0.0, 13.51394], [12.531622, 1.5195, 3.52075], [15.970546, 1.5195, 8.320511], [4.672727, 1.5195, 13.120272], [15.066749, 0.0, 3.648395], [3.76893, 0.0, 8.448156], [7.207854, 0.0, 13.247917], [7.290497, 1.5195, 3.801365], [10.729421, 1.5195, 8.601126], [14.168345, 1.5195, 13.400887], [4.980362, 0.0, 0.026144], [8.419286, 0.0, 4.825905], [11.85821, 0.0, 9.625666], [18.427926, 1.5195, 28.431807], [1.271403, 1.5195, 4.760947], [4.710327, 1.5195, 9.560708], [13.206, 0.0, 4.752281], [16.644924, 0.0, 9.552042], [5.347105, 0.0, 14.351803], [5.606332, 1.5195, 4.8824], [9.045256, 1.5195, 9.682161], [12.48418, 1.5195, 14.481922], [14.766999, 0.0, 1.838997], [3.46918, 0.0, 6.638758], [6.908104, 0.0, 11.438519], [7.291185, 1.5195, 1.963509], [10.730109, 1.5195, 6.76327], [14.169033, 1.5195, 11.563031], [3.436348, 0.0, 2.952761], [6.875272, 0.0, 7.752522], [10.314196, 0.0, 12.552283], [10.879495, 1.5195, 2.827583], [14.318419, 1.5195, 7.627344], [3.0206, 1.5195, 12.427105], [13.614193, 0.0, 15.416371], [17.040418, 0.0, 20.106817], [5.7299, 0.0, 24.797263], [6.245822, 1.5195, 15.416371], [9.672047, 1.5195, 20.106817], [13.098272, 1.5195, 24.797263], [8.648017, 0.0, 15.42788], [12.074242, 0.0, 20.118326], [15.500467, 0.0, 24.808772], [16.016388, 1.5195, 15.42788], [4.70587, 1.5195, 20.118326], [8.132095, 1.5195, 24.808772], [3.796989, 0.0, 15.635968], [7.223214, 0.0, 20.326414], [10.649439, 0.0, 25.01686], [11.16536, 1.5195, 15.635968], [14.591585, 1.5195, 20.326414], [18.01781, 1.5195, 25.01686], [5.526037, 0.0, 17.853044], [8.952262, 0.0, 22.54349], [12.378487, 0.0, 27.233936], [12.894409, 1.5195, 17.853044], [16.320634, 1.5195, 22.54349], [19.746859, 1.5195, 27.233936], [15.411752, 0.0, 18.061132], [18.837977, 0.0, 22.751578], [7.527459, 0.0, 27.442024], [8.043381, 1.5195, 18.061132], [11.469606, 1.5195, 22.751578], [14.895831, 1.5195, 27.442024], [10.445576, 0.0, 18.072641], [13.871801, 0.0, 22.763087], [17.298026, 0.0, 27.453533], [17.813947, 1.5195, 18.072641], [6.503429, 1.5195, 22.763087], [9.929654, 1.5195, 27.453533], [15.356198, 0.0, 14.4133], [4.04568, 0.0, 19.103746], [7.471905, 0.0, 23.794192], [7.987827, 1.5195, 14.4133], [11.414052, 1.5195, 19.103746], [14.840277, 1.5195, 23.794192], [8.70357, 0.0, 19.075712], [12.129795, 0.0, 23.766158], [15.55602, 0.0, 28.456604], [16.071942, 1.5195, 19.075712], [19.498167, 1.5195, 23.766158], [8.187649, 1.5195, 28.456604], [10.306103, 0.0, 16.210966], [13.732328, 0.0, 20.901412], [17.158553, 0.0, 25.591858], [17.674474, 1.5195, 16.210966], [6.363956, 1.5195, 20.901412], [9.790181, 1.5195, 25.591858], [13.753666, 0.0, 17.278046], [17.179891, 0.0, 21.968492], [5.869373, 0.0, 26.658938], [6.385295, 1.5195, 17.278046], [9.81152, 1.5195, 21.968492], [13.237745, 1.5195, 26.658938]]}, "structure_after_relaxing_A": {"symbols": ["O", "O", "O", "O", "O", "O", "O", "O", "O", "O", "O", "O", "O", "O", "O", "O", "O", "O", "O", "O", "O", "O", "O", "O", "O", "O", "O", "O", "O", "O", "O", "O", "O", "O", "O", "O", "In", "In", "In", "Al", "Al", "Al", "In", "In", "In", "Al", "Al", "Al", "Al", "Al", "Al", "Ga", "Ga", "Ga", "Ga", "Ga", "Ga", "Ga", "Ga", "Ga", "O", "O", "O", "O", "O", "O", "O", "O", "O", "O", "O", "O", "O", "O", "O", "O", "O", "O", "O", "O", "O", "O", "O", "O", "O", "O", "O", "O", "O", "O", "O", "O", "O", "O", "O", "O", "Ga", "Ga", "Ga", "Ga", "Ga", "Ga", "Ga", "Ga", "Ga", "Ga", "Ga", "Ga", "Ga", "Ga", "Ga", "Ga", "Ga", "Ga", "Ga", "Ga", "Ga", "Ga", "Ga", "Ga"], "cell": [[14.736743, 0.0, 0.0], [0.0, 3.039, 0.0], [5.858704, 0.0, 28.470621]], "positions": [[3.159418, 0.0, 1.120792], [6.528259, 0.0, 5.900507], [9.96956, 0.0, 10.688945], [10.790315, 1.5195, 0.989819], [14.339629, 1.5195, 5.788957], [3.00966, 1.5195, 10.628585], [13.164887, 0.0, 0.991102], [1.919995, 0.0, 5.722998], [5.344957, 0.0, 10.502672], [5.742916, 1.5195, 1.257204], [9.062237, 1.5195, 6.086692], [12.501975, 1.5195, 10.905252], [8.318537, 0.0, 1.313123], [11.574657, 0.0, 6.149103], [14.987593, 0.0, 10.912565], [0.727655, 1.5195, 1.333964], [4.218777, 1.5195, 6.10427], [7.65465, 1.5195, 10.898215], [10.060878, 0.0, 3.478448], [13.464987, 0.0, 8.220718], [16.734389, 0.0, 13.070727], [2.606685, 1.5195, 3.526509], [6.049727, 1.5195, 8.332665], [9.552146, 1.5195, 13.111785], [5.019774, 0.0, 3.925691], [8.450424, 0.0, 8.714179], [11.984457, 0.0, 13.442781], [12.539323, 1.5195, 3.502727], [15.970546, 1.5195, 8.320511], [4.555435, 1.5195, 13.132437], [15.069001, 0.0, 3.669663], [3.76893, 0.0, 8.448156], [7.126954, 0.0, 13.202228], [7.321301, 1.5195, 3.758191], [10.729421, 1.5195, 8.601126], [14.295494, 1.5195, 13.421641], [5.039723, 0.0, 0.017823], [8.419286, 0.0, 4.825905], [11.870969, 0.0, 9.625424], [18.353722, 1.5195, 28.526477], [1.271403, 1.5195, 4.760947], [4.692643, 1.5195, 9.558772], [13.193113, 0.0, 4.755533], [16.644924, 0.0, 9.552042], [5.272777, 0.0, 14.348024], [5.618463, 1.5195, 4.877847], [9.045256, 1.5195, 9.682161], [12.609184, 1.5195, 14.392174], [14.729054, 0.0, 1.882063], [3.46918, 0.0, 6.638758], [6.886272, 0.0, 11.392255], [7.431742, 1.5195, 1.899663], [10.730109, 1.5195, 6.76327], [14.186059, 1.5195, 11.57706], [3.449901, 0.0, 2.978769], [6.875272, 0.0, 7.752522], [10.379727, 0.0, 12.521059], [10.864967, 1.5195, 2.830277], [14.318419, 1.5195, 7.627344], [2.876411, 1.5195, 12.486643], [13.542052, 0.0, 15.400299], [17.040418, 0.0, 20.106817], [5.721967, 0.0, 24.807688], [6.373285, 1.5195, 15.429449], [9.672047, 1.5195, 20.106817], [13.117556, 1.5195, 24.768926], [8.710434, 0.0, 15.344239], [12.074242, 0.0, 20.118326], [15.504587, 0.0, 24.837757], [15.927563, 1.5195, 15.412709], [4.70587, 1.5195, 20.118326], [8.117782, 1.5195, 24.794376], [3.634455, 0.0, 15.678337], [7.223214, 0.0, 20.326414], [10.661319, 0.0, 25.038639], [11.220247, 1.5195, 15.624298], [14.591585, 1.5195, 20.326414], [18.006192, 1.5195, 25.00822], [5.516337, 0.0, 17.823996], [8.952262, 0.0, 22.54349], [12.558179, 0.0, 27.188608], [12.908281, 1.5195, 17.868559], [16.320634, 1.5195, 22.54349], [19.689911, 1.5195, 27.244156], [15.416465, 0.0, 18.04012], [18.837977, 0.0, 22.751578], [7.434389, 0.0, 27.524092], [8.054104, 1.5195, 18.071504], [11.469606, 1.5195, 22.751578], [15.009443, 1.5195, 27.458404], [10.450396, 0.0, 18.055538], [13.871801, 0.0, 22.763087], [17.398506, 0.0, 27.495093], [17.800363, 1.5195, 18.102648], [6.503429, 1.5195, 22.763087], [9.790533, 1.5195, 27.419677], [15.283299, 0.0, 14.404095], [4.04568, 0.0, 19.103746], [7.457534, 0.0, 23.791119], [8.073592, 1.5195, 14.302858], [11.414052, 1.5195, 19.103746], [14.854957, 1.5195, 23.790771], [8.71668, 0.0, 19.075026], [12.129795, 0.0, 23.766158], [15.656819, 0.0, 28.469471], [16.062896, 1.5195, 19.085512], [19.498167, 1.5195, 23.766158], [8.059178, 1.5195, 28.557964], [10.34066, 0.0, 16.176311], [13.732328, 0.0, 20.901412], [17.176966, 0.0, 25.638037], [17.541664, 1.5195, 16.265797], [6.363956, 1.5195, 20.901412], [9.766905, 1.5195, 25.569084], [13.743941, 0.0, 17.256392], [17.179891, 0.0, 21.968492], [5.813961, 0.0, 26.681414], [6.408607, 1.5195, 17.286998], [9.81152, 1.5195, 21.968492], [13.393856, 1.5195, 26.604748]]}}, "run_times": ["r²SCAN relaxation of a strained layer in the DFT code (20 atoms): 19 s on 16 vCPUs (AMD EPYC).", "r²SCAN bands and permittivity of a strained layer in the DFT code (20 atoms): 196 s on 16 vCPUs (AMD EPYC).", "r²SCAN, HSE06, dielectric-dependent hybrid and spin–orbit levels of a strained layer in the DFT code (20 atoms): 56 s on 16 vCPUs (Intel Xeon).", "r²SCAN relaxation of a strained layer in the DFT code (20 atoms): 34 s on 16 vCPUs (AMD EPYC).", "r²SCAN bands and permittivity of a strained layer in the DFT code (20 atoms): 53 s on 16 vCPUs (AMD EPYC).", "r²SCAN, HSE06, dielectric-dependent hybrid and spin–orbit levels of a strained layer in the DFT code (20 atoms): 96 s on 16 vCPUs (AMD EPYC).", "r²SCAN relaxation of the superlattice (120 atoms): 268 s on 16 vCPUs (Intel Xeon)."]}